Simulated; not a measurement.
{"formula": "Sc5Ga2Te", "space_group": "I4/mcm", "property": "magnetic ground state among collinear orders", "method": {"name": "r²SCAN", "program": "dft", "known_error": "On metals with no moment on V to Ni or in an f shell in our tests, it told rightly whether a magnet has a net moment or is an antiferromagnet in 4 of 7, gave moments to 7 of 18 that have no magnetic order, and made weak magnets' moments several times too large. Its competing phases and elements may have used any of our builds. Put on one zero, their energies agreed within 0.13 meV per atom in nine of ten, but about one magnetic run in fifty ended in another state."}, "notes": ["The moments are spins alone, and a site's is that within a sphere whose radius is about 0.4 of its atom's shortest bond.", "A label such as Sc1 counts that element's sites, in the structure's order.", "The values with spin–orbit coupling rest on a further run, with no atom moved and the spins started along c. All the others leave it out.", "The polarisation is averaged over about 0.1 eV.", "r²SCAN can give a metal moments that are too large, or that the real one lacks, and can choose the wrong order."], "caution": "Some of these results are doubtful; see the notes after them.", "structure": {"cell": {"a": 7.279, "c": 12.985}, "sites": [["Sc", "4c", 0, 0, 0], ["Sc", "16l", 0.1625, 0.6625, 0.1439], ["Ga", "8h", 0.3684, 0.8684, 0], ["Te", "4a", 0, 0, 0.25]], "relaxed_in": "r²SCAN", "starting_structure": "a calculated one from the Alexandria database"}, "values": {"magnetic_order": "ferromagnetic", "kind_of_order_is_decided_in_this_method": true, "net_moment_μB_per_formula_unit": 3.04, "magnetisation_T": 0.21, "site_moments_μB": {"Sc1": 0.43, "Sc2": 0.32, "Ga": -0.03}, "spin_polarisation_at_fermi_level_percent": 71, "with_spin_orbit": {"sizes_of_spin_moments_μB": {"Sc": {"from": 0.33, "to": 0.44}}, "net_spin_moment_μB_per_formula_unit": 3.09}, "without_it_on_the_same_k_points": {"sizes_of_spin_moments_μB": {"Sc": {"from": 0.33, "to": 0.44}}, "net_spin_moment_μB_per_formula_unit": 3.09}, "list_of_orders": [{"order": "parallel spins", "energy_meV_per_magnetic_atom": 0}, {"order": "spins opposed in none of the Sc2–Sc2 pairs at 3.29 Å, none at 3.34 Å, none at 3.63 Å, all at 3.74 Å, none at 5.63 Å and none of the bridged Sc2–Sc2 pairs at 5.84 Å (0.3 μB on only 4/5 of the Sc)", "energy_meV_per_magnetic_atom": 26}, {"order": "spins opposed in none of the Sc2–Sc2 pairs at 3.29 Å, all at 3.34 Å, half at 3.63 Å, all at 3.74 Å, half at 5.63 Å and all of the bridged Sc2–Sc2 pairs at 5.84 Å (0.3 μB on only 4/5 of the Sc)", "energy_meV_per_magnetic_atom": 26}, {"order": "spins opposed in all of the Sc2–Sc2 pairs at 3.29 Å, none of the Sc1–Sc2 pairs at 3.31 Å, none of the Sc2–Sc2 pairs at 3.34 Å, all at 3.63 Å, none at 3.74 Å, all at 5.63 Å, all of the bridged Sc2–Sc2 pairs at 5.84 Å and all of the Sc1–Sc1 pairs at 6.49 Å (0.2 to 0.4 μB on Sc)", "energy_meV_per_magnetic_atom": 35}]}, "ground_state": {"method": "r²SCAN", "program": "dft", "energy_above_hull_meV_per_atom": 28}, "notes_on_the_results": {"notes": ["By their coarse meshes of k-points, the list's energies can be several meV off.", "The pairs that Te bridges at over 140° are Sc–Te–Sc at 5.84 Å (146°) and 6.49 Å (180°).", "This is the lowest state found from 17 collinear starts. The list's distances and energies, per Sc, are from rougher runs with fewer k-points, on the structure relaxed from parallel spins. The list leaves out further states, from +30 up."]}}